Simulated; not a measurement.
{"formula": "Sc6AuIn5", "space_group": "Cmmm", "property": "magnetic moments under pressure", "method": {"name": "r²SCAN, from cells of slightly less and more volume with the shape and atoms relaxed, at 0 K", "program": "dft", "known_error": "In our tests of r²SCAN on three strongly magnetic metals, the net moment's fall with pressure was within 12% of the measured one in two of them, but three times too small in YFe₂, and in 29 crystals whose d ln m/d ln V was 1 or more, another meta-GGA found no magnetic order in half, and typically differed by a factor of two in the rest."}, "notes": ["The values leave out spin–orbit coupling."], "caution": "The crystal's structure or ground state is in some doubt; see the notes after the results.", "values": {"log_moment_slope_with_log_volume": 0.99, "hydrostatic_bulk_modulus_GPa": 76.8}, "structure": {"cell": {"a": 4.514, "b": 13.56, "c": 8.503}, "sites": [["Sc", "4k", 0, 0, 0.2414], ["Sc", "8n", 0, 0.3354, 0.2457], ["Au", "2b", 0.5, 0, 0], ["In", "2c", 0.5, 0, 0.5], ["In", "4i", 0, 0.1653, 0], ["In", "4j", 0, 0.1666, 0.5]], "relaxed_in": "r²SCAN", "starting_structure": "a calculated one from the Alexandria database"}, "ground_state": {"method": "r²SCAN", "program": "dft", "energy_above_hull_meV_per_atom": 33, "magnetic_order": "antiferromagnetic", "kind_of_order_is_decided_in_this_method": false}, "notes_on_the_results": {"notes": ["With 2% less and more volume (steps of 0.02 in ln V), and the shape and atoms relaxed, in the same magnetic order, the pressure changes by +1.60 and −1.47 GPa, which is a bulk modulus of 76.8 GPa. Each 1% of volume changes a by 0.38%, b by 0.39% and c by 0.23%.", "The integral of the spin density's size, which is 0.22 μB per atom, changes by −1.91% when squeezed and by +2.06% when stretched, so d ln m/d ln V is 0.99.", "The remaining notes are on the crystal's structure and ground state.", "The magnetic order is undecided, since the lowest states are too close to rank with confidence. DFT often gives a metal weak moments that the real one lacks, so this one's may not be real."]}, "run_times": {"this_property": ["r²SCAN relaxation in a fixed cell, 8 runs (12 atoms, 400 k-points, spin-polarised): from 46 s to 2.2 min (both of those: 3 steps) on 16 vCPUs, summing to 13 min."]}}